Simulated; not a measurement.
{"formula": "Rb2Zn3GeP4", "space_group": "C222", "property": "effective masses", "method": {"name": "r²SCAN without spin–orbit coupling or phonons, as the bare bands' conductivity masses, averaged over each edge's carriers at 300 K", "program": "The DFT code and BoltzTraP2 26.3.1"}, "notes": ["A carrier's mass is the harmonic mean over directions.", "The distance to the next band is the least at one k-point, among the states within 0.1 eV of the edge."], "caution": "Some of these results are doubtful; see the notes after them.", "values": {"electron_mass_mₑ": 0.28, "electron_masses_by_direction_mₑ": {"along a": 0.19, "along c": 0.19, "along b": 3.8}, "electron_density_of_states_mass_mₑ": 0.45, "effective_density_of_conduction_states_at_300_K_per_cm3": 7.5e+18, "conduction_bottom_at": "Γ", "distance_to_the_next_conduction_band_eV": 1.4, "hole_mass_mₑ": 0.63, "hole_masses_by_direction_mₑ": {"along c": 0.41, "along a": 0.44, "along b": 12}, "hole_density_of_states_mass_mₑ": 2.4, "effective_density_of_valence_states_at_300_K_per_cm3": 9.5e+19, "valence_top_at": "Γ", "distance_to_the_next_valence_band_eV": 0.0}, "structure": {"cell": {"a": 5.648, "b": 14.449, "c": 5.642}, "sites": [["Rb", "4k", 0.25, 0.25, 0.2477], ["Zn", "2a", 0, 0, 0], ["Zn", "2b", 0, 0.5, 0], ["Zn", "2c", 0.5, 0, 0.5], ["Ge", "2d", 0, 0, 0.5], ["P", "8l", 0.2396, 0.0985, 0.7395]], "relaxed_in": "r²SCAN", "starting_structure": "a calculated one, made by putting other elements into a structure from the Materials Project or the Crystallography Open Database and relaxing it with the learned potential PET-OMat"}, "ground_state": {"method": "r²SCAN", "program": "dft", "energy_above_hull_meV_per_atom": 40, "magnetic_order": "none"}, "notes_on_the_results": {"notes": ["The gap of these bands, 0.31 eV, is well under HSE06's with spin–orbit coupling, 0.80, so a light band's mass is probably too light.", "The remaining notes are on the crystal's structure and ground state.", "In r²SCAN, a gap as narrow as this crystal's is often half the real one, or less."], "on_the_method": {"known_error": "These bands' gap is far from HSE06's, which our tests don't cover, and a light band's mass can then be off by a factor of two or more."}}, "run_times": {"this_property": ["r²SCAN single point with band energies (10 atoms, 120 k-points, bands at 50 k-points): 31 s on 4 vCPUs (Intel Xeon).", "r²SCAN single point with band energies, 5 runs (10 atoms, 120 k-points): from 13 s to 26 s (both of those: bands at 320 k-points) on 16 vCPUs, summing to 96 s.", "BoltzTraP2, band interpolation and Boltzmann transport (10 atoms, 4 bands, 787 irreducible k-points): 33 s on 4 vCPUs (AMD EPYC).", "Together these used 30 vCPU-minutes."]}}